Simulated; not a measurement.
{"formula": "Rb2AgYF6", "space_group": "P2_1/c", "property": "effective masses", "method": {"name": "r²SCAN without spin–orbit coupling or phonons, as the bare bands' conductivity masses, averaged over each edge's carriers at 300 K", "program": "The DFT code and BoltzTraP2 26.3.1", "known_error": "We have no test on bands as narrow as its holes', whose masses depend strongly on the functional, and whose real carriers often hop as small polarons, while in our tests the electrons' masses of 12 semiconductors were 8% off HSE06's."}, "notes": ["A carrier's mass is the harmonic mean over directions.", "The distance to the next band is the least at one k-point, among the states within 0.1 eV of the edge.", "Spin–orbit coupling splits a degenerate valence top, and can make the holes' density-of-states mass lighter.", "Coordinates of k are in the reciprocal axes of the conventional cell.", "The remaining notes are on the crystal's structure and ground state.", "r²SCAN puts Cu's and Ag's filled d levels too high, so such a compound's gap is typically 1 to 2 eV too narrow, and can close."], "structure": {"cell": {"a": 6.391, "b": 6.427, "c": 11.026, "beta": 125.18}, "sites": [["Rb", "4e", 0.2419, 0.0332, 0.7491], ["Ag", "2a", 0, 0, 0], ["Y", "2d", 0.5, 0, 0.5], ["F", "4e", 0.1968, 0.199, 0.4664], ["F", "4e", 0.2658, 0.7301, 0.462], ["F", "4e", 0.3338, 0.02, 0.2649]], "relaxed_in": "r²SCAN", "starting_structure": "a calculated one from the Open Quantum Materials Database"}, "values": {"electron_mass_mₑ": 0.59, "electron_masses_by_direction_mₑ": {"at 2° from the normal to the ab plane": 0.58, "across that direction": 0.59}, "electron_density_of_states_mass_mₑ": 0.58, "effective_density_of_conduction_states_at_300_K_per_cm3": 1.1e+19, "conduction_bottom_at": "Γ", "distance_to_the_next_conduction_band_eV": 1.04, "hole_mass_mₑ": 6.0, "hole_masses_by_direction_mₑ": {"normal to the ab plane": 3.3, "along b": 9.8, "along a": 9.9}, "hole_density_of_states_mass_mₑ": 16, "effective_density_of_valence_states_at_300_K_per_cm3": 1.6e+21, "valence_top_at": "zone-boundary point k = (0, 0.5, 0.5)", "distance_to_the_next_valence_band_eV": 0.0}, "ground_state": {"method": "r²SCAN", "program": "dft", "energy_above_hull_meV_per_atom": 39, "magnetic_order": "none"}, "notes_on_the_results": {"notes": ["Two bands meet at the valence top, to within 5 meV."]}, "run_times": {"this_property": ["r²SCAN single point with band energies, 5 runs (20 atoms, 24 k-points): from 15 s (bands at 48 k-points) to 50 s (bands at 320 k-points) on 16 vCPUs (Intel Xeon), summing to 2.9 min.", "BoltzTraP2, band interpolation and Boltzmann transport (20 atoms, 5 bands, 562 irreducible k-points): 6 s on 4 vCPUs (AMD EPYC).", "Together these used 46 vCPU-minutes."]}}